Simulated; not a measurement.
{"formula": "Zr4Cu3P8", "space_group": "P-4m2", "property": "plasma frequency and Fermi velocity", "method": {"name": "r²SCAN", "program": "The DFT code and BoltzTraP2 26.3.1", "known_error": "In our tests on 28 metals, its plasma frequencies missed the measured ones by 13% in the median and were mostly too high, most of all in the magnets Fe and FeSn, at 1.7 and 2.6 times the measured."}, "notes": ["BoltzTraP2 interpolated the bands from 242 irreducible k-points. The sums over the Fermi surface are at 300 K, without spin–orbit coupling. The plasma frequency is Drude's, unscreened. All electrons are taken to have one mean free path λ, which isn't calculated. Correlations that make electrons heavier are left out."], "structure": {"cell": {"a": 3.578, "c": 18.399}, "sites": [["Zr", "2g", 0, 0.5, 0.1444], ["Zr", "2g", 0, 0.5, 0.6334], ["Cu", "1a", 0, 0, 0], ["Cu", "1b", 0.5, 0.5, 0], ["Cu", "1c", 0.5, 0.5, 0.5], ["P", "2e", 0, 0, 0.2548], ["P", "2f", 0.5, 0.5, 0.2545], ["P", "2g", 0, 0.5, 0.4212], ["P", "2g", 0, 0.5, 0.9126]], "relaxed_in": "r²SCAN", "starting_structure": "a calculated one, made by putting other elements into a structure from the Materials Project or the Crystallography Open Database and relaxing it with the learned potential PET-OMat"}, "values": {"plasma_frequency_eV": 4.5, "rms_fermi_velocity_1e5_m_per_s": 6.86, "resistivity_times_mean_free_path_1e-16_ohm_m2": 17.7, "lowest_plasma_frequency_eV": 1.84, "highest_plasma_frequency_eV": 5.36, "resistivity_times_mean_free_path_along_best_axis_1e-16_ohm_m2": 12.4, "resistivity_times_mean_free_path_along_worst_axis_1e-16_ohm_m2": 109}, "ground_state": {"method": "r²SCAN", "program": "dft", "energy_above_hull_meV_per_atom": 25, "magnetic_order": "none"}, "notes_on_the_results": {"notes": ["The plasma frequency is 5.36 eV in the ab plane and 1.84 along c, with a root mean square of 4.50. On their own k-mesh, these sums have 0.26 states per eV and atom at the Fermi level.", "The resistivity times λ is 12.4 × 10⁻¹⁶ Ω m² in the ab plane and 109 along c, with a harmonic mean of 17.7."]}, "run_times": {"this_property": ["r²SCAN single point with band energies, 5 runs (15 atoms, 256 k-points): from 13 s (bands at 45 k-points) to 42 s (bands at 320 k-points) on 16 vCPUs (AMD EPYC), summing to 2.2 min.", "BoltzTraP2, band interpolation and Boltzmann transport, 3 runs (15 atoms, 5 bands): from 4 s (45 irreducible k-points) to 4 s (242 irreducible k-points) on 4 vCPUs (AMD EPYC), summing to 12 s.", "Together these used 36 vCPU-minutes."]}}